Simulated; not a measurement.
{"formula": "Y6ZrO12", "space_group": "R-3", "property": "orbital make-up of the electronic states", "method": {"name": "r²SCAN, with Löwdin's projections of the states", "program": "our DFT code", "known_error": "In our tests on 61 crystals, our DFT code and VASP agreed within 0.05 eV on a centre and 1 point on a share nine times in ten, but another choice of orbitals often changes a share by 10 to 60% of itself, and typically moves a centre by 0.1 eV, or by 0.3 for an early metal's d and 0.7 for a metal's p."}, "notes": ["Our DFT code projects the states on free atoms' orbitals, made orthogonal by Löwdin's method, and our own script averages over energy, so counts and shares are approximate.", "A shell's centre is the mean energy of the middle 80% of its filled states, over all its element's atoms, and its marks are the means around their 10% and 90% points. Its count includes its share of the bonds, so a formally empty shell has one too.", "What a shell has below the lowest energy that is counted, as in the 2s bands of N, O and F, is left out, so its count can be short.", "Energies are from the valence-band top, and states are counted down to −12 eV. A shell may have gaps between its marks, so its centre is a mean and needn't be a level. Weight in a distant band can pull a mark far out, and the centre too.", "The shares of the highest filled and the lowest empty state are means over any states that are degenerate with them. Those within 0.3 eV can differ, since a flatter band nearby can outweigh that state.", "The rest of the states lies in shells that aren't named, such as most elements' outer s, or in no orbital, as between the atoms. Most metals' empty p shells aren't projected on, so their neighbours' counts and shares take in part of that weight.", "The d shell of Y is wide enough to take in part of the neighbours' states, so its weight in the filled states can be too high.", "The remaining notes are on the crystal's structure and ground state.", "Where the moments lie on non-metals, the gap in r²SCAN can be far narrower than a hybrid functional's.", "r²SCAN can choose the wrong magnetic order, or give one to a crystal that really has none."], "caution": "The crystal's structure or ground state is in some doubt; see the notes after the results.", "structure": {"cell": {"a": 9.898, "c": 9.268}, "sites": [["Y", "18f", 0.0588, 0.2649, 0.655], ["Zr", "3a", 0, 0, 0], ["O", "18f", 0.0403, 0.2039, 0.8918], ["O", "18f", 0.0475, 0.2263, 0.3981]], "relaxed_in": "r²SCAN", "starting_structure": "a calculated one from the Alexandria database"}, "values": {"filled_shells": {"Y 4d": {"electrons_per_atom": 1.2, "centre_eV": -2.24, "lower_mark_eV": -3.3, "upper_mark_eV": -0.9}, "Zr 4d": {"electrons_per_atom": 1.7, "centre_eV": -2.66, "lower_mark_eV": -3.3, "upper_mark_eV": -1.3}, "O 2p": {"electrons_per_atom": 4.9, "centre_eV": -1.66, "lower_mark_eV": -3.1, "upper_mark_eV": -0.4}}, "shares_within_0.3_eV_of_the_valence_band_top_percent": {"O 2p": 94, "Y 4d": 3, "the rest": 3}, "shares_within_0.3_eV_of_the_conduction_band_bottom_percent": {"O 2p": 89, "Y 4d": 7, "the rest": 4}, "shares_of_the_highest_filled_state_percent": {"O 2p": 96, "Y 4d": 2, "the rest": 2}, "shares_of_the_lowest_empty_state_percent": {"O 2p": 87, "Y 4d": 8, "the rest": 5}, "other_spins_edge_below_the_valence_band_top_eV": 0.05, "other_spins_edge_above_the_conduction_band_bottom_eV": 4.74, "top_and_bottom_have_opposite_spins": false}, "ground_state": {"method": "r²SCAN", "program": "our DFT code", "energy_above_hull_meV_per_atom": 76, "magnetic_order": "ferromagnetic"}, "notes_on_the_results": {"notes": ["The remaining notes are on the crystal's structure and ground state.", "The gap depends on the magnetic order: on the k-points of the final runs in r²SCAN, an order with opposed spins at +8.2 meV per magnetic atom has a gap about 0.3 eV wider than the given order's.", "A distortion to a lower symmetry strains the crystal by up to 1.9% and shifts atoms by up to 0.09 Å, which is averaged out in the structure that is given."]}, "run_times": {"this_property": ["Our DFT code, r²SCAN single point with density of states (38 atoms, 75 k-points, 405-point k-mesh for the density of states, spin-polarised): 12 min on 16 vCPUs (Intel Xeon)."]}}